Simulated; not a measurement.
{"what": "Modifying a surface, as before an etch: added Br, on bare Si(111), with adatoms and rest atoms (2×2)", "coverage": "24 Br atoms in the cell, which is 15.6 per nm², or 2 for each (1×1) cell of the unreconstructed face", "series": "The coverage changes, through 2, 4, 6, 8, 12, 16, 18 and 24 in the cell.", "method": "Plane-wave PAW DFT in our DFT code, with a smooth cutoff centred on 570 eV, a Γ-centred 3×3 mesh, a dipole correction, and Gaussian smearing of 0.02 eV, extrapolated to zero. Slabs and gases were relaxed in r²SCAN+rVV10. RPBE, rev-vdW-DF2 and HSE06 are single points on the r²SCAN+rVV10 structures and lattice, and of those only rev-vdW-DF2 has dispersion. The cell keeps the untreated lattice, so a modified layer can be strained. Energies have no zero-point, thermal or spin–orbit terms, and none is a barrier. Each slab's energy had a search for lower electronic states, spin-polarised ones included (a lighter one in HSE06). Each gas is the lowest of a few shapes, in each functional's own lowest spin, which needn't be the measured ground state.", "starting_surface": "H₁₂Si₇₅, over 153.5 Å². The slab was cut from the bulk crystal, with 3 bilayers, adatoms on T4 sites and an H-capped back. The lowest bilayer and its H are held. The (2×2) pattern is a model of the real face's larger 7×7 reconstruction.", "search": "Basin hopping with short anneals, on the learned potentials PET-MAD-XS and PET-MAD-S (1.6), which have no spin, tried 16,876 structures, with the added atoms on the surface, in its bonds and beneath it. From the lowest, 400 more were tried on another learned potential. In at least one round the lowest there didn't count, as part of its layer had come off or stood too high. The lowest structures at a neighbouring coverage (after a further search) and with other added elements were also tried here, first on a learned potential. The surface's own atoms could move, but none was added or lost. A structure didn't count if a molecule had come off, if two like added atoms had bonded, if one lay among the held atoms, or if it stood over 6 Å above the starting top. DFT calculated 20 of them and relaxed 9, with PET-MAD-S choosing the optimiser's steps. The lowest in this cell needn't be the real surface's form, nor one that it can reach.", "known_errors": "This kind's check against measurements passed for structures, and missed for energies and levels. In r²SCAN+rVV10, 25 bond lengths of adatoms on metals, Si and Ge were off by a mean 1.3% (0.03 Å), and the commonest site was right in all 30 layers, though for I on Ni(100) the lowest structure was a rebuilt one, and not the measured overlayer. It overbound H, O, Cl and I on metals by a mean 12% of the bond to the free atom (0.41 eV in 14 cases, against a mark of 8%), and by 28% in the four with a halogen. On those 14, rev-vdW-DF2 erred by 12% and RPBE by 5%. They take the lowest calculated coverage, which can be below the measured one. In r²SCAN+rVV10, eight changes of a work function, ionisation energy or electron affinity were off by a mean 38% (0.51 eV, against a mark of 25%), and 11 of 12 measured signs were right. The largest error was 87% (2.6 eV), for O on diamond, where the search found a rebuilt layer that the real surface needn't have. No binding energy was checked on a semiconductor. Against nine measured enthalpies of reactions among main-group gases, the bare electronic energies were off by a mean 2% (0.16 eV) in r²SCAN+rVV10, 8% in RPBE, 5% in rev-vdW-DF2 and 2% in HSE06. Against four of tungsten's fluorides, which also lack spin–orbit coupling, r²SCAN+rVV10 overbound by a mean 7% (0.9 eV). Removal energies haven't been checked against measurements, and aren't etch rates. They can jump by several eV between coverages, with how well the hole heals. Of about 1,600 whose remaining atoms another calculation also reached, a fifth were over 10% lower with the rest in its lowest known form. RPBE's removal energies can be far below the others'. In one test each on Si, TiN and HfO₂, relaxing the slabs in RPBE at its own volume raised them by 1, 5 and 19% (up to 0.65 eV), which closed under a fifth of that difference. A second search, twice as hard and from another seed, ended over 0.05 eV a cell above or below the first in 3 of 78 plain overlayers, and in 33 of 76 rebuilt layers. Those 33 differed by a median 3% of the mean reaction energy (0.04 eV), and four by over 10%. On the same structures and one k-point, VASP differed from our DFT code by a mean 0.7% in both 173 reaction energies (0.01 eV) and 100 removal energies (0.03 eV). Lower structures can still have been missed. A rebuilt layer's shift of levels depends on the structure that its search ended in, which all the methods share. In 76 such layers a second search moved it by a mean 22% (0.24 eV) in r²SCAN+rVV10, and by up to 2 eV, with a change of sign. It moved 78 plain overlayers' shifts by a mean 4%, and seven of those by 0.05 to 0.5 eV.", "lowest_structure_in_r²SCAN+rVV10": "Back bonds broken in the cell: 15. Added atoms that lie beneath a neighbour: 0. Atoms other than H, N, O, S and halogens that lie over 1.2 Å from the starting places that they best match: 6 Si (up to 6.5 Å; 6 lifted by over 1.5 Å, and at most 5.1). New bonds among the surface's own atoms: 3 Si–Si.", "reaction_energies_eV (negative is downhill)": [{"reaction": "1/2 Br₂(g) → Br(surface)", "mean_from_the_starting_surface": {"r²SCAN+rVV10": -1.58, "RPBE": -1.08, "rev-vdW-DF2": -1.44, "HSE06": -1.36}, "methods_on_its_sign": "they agree", "mean_from_18_to_24_in_the_cell": {"r²SCAN+rVV10": -0.94, "RPBE": -0.68, "rev-vdW-DF2": -0.82, "HSE06": -0.74}}, {"reaction": "Br(g) → Br(surface)", "mean_from_the_starting_surface": {"r²SCAN+rVV10": -2.75, "RPBE": -2.2, "rev-vdW-DF2": -2.68, "HSE06": -2.5}, "methods_on_its_sign": "they agree"}, {"reaction": "HBr(g) → Br(surface) + 1/2 H₂(g)", "mean_from_the_starting_surface": {"r²SCAN+rVV10": -1.06, "RPBE": -0.61, "rev-vdW-DF2": -0.99, "HSE06": -0.82}, "methods_on_its_sign": "they agree"}], "taking_off_an_atom": {"about": "The energy to take one atom of the surface into the gas, alone or with ligands from within 5 Å. PET-MAD-S ranked up to 12 unlike atoms that have enough within that reach, mostly with only their own and the nearest others, and DFT relaxed what the easiest of those left behind. That had no further search, so each value is an upper bound on its reaction's energy in this cell. A lone atom was taken from a modified site. Bonds and moves are net changes, since a like atom can drop into the hole. Only these products were tried.", "from_this_surface": [{"leaves_as": "SiBr₃(g)", "its_unpaired_electrons_in_r²SCAN+rVV10": 1, "energy_eV": {"r²SCAN+rVV10": 1.82, "RPBE": 0.67, "rev-vdW-DF2": 1.92, "HSE06": 1.24}, "methods_on_the_sign": "they agree", "bonds_cut": {"Si–Si": 1}, "its_ligands": "It had 3 of its 3 ligands already.", "atoms_tried": 6, "largest_move_of_the_rest_Å": 1.55}, {"leaves_as": "SiBr₂(g)", "its_unpaired_electrons_in_r²SCAN+rVV10": 0, "energy_eV": {"r²SCAN+rVV10": 1.95, "RPBE": 0.94, "rev-vdW-DF2": 1.67, "HSE06": 1.41}, "methods_on_the_sign": "they agree", "bonds_cut": {"Si–Si": 1, "Si–Br": 1}, "net_bonds_gained_by_the_rest": {"Si–Br": 1}, "its_ligands": "It had 2 of its 2 ligands already.", "atoms_tried": 6, "largest_move_of_the_rest_Å": 2.16}, {"leaves_as": "SiBr₄(g)", "its_unpaired_electrons_in_r²SCAN+rVV10": 0, "energy_eV": {"r²SCAN+rVV10": 0.82, "RPBE": -0.64, "rev-vdW-DF2": 1.01, "HSE06": 0.08}, "methods_on_the_sign": "they disagree, though the two with dispersion agree", "bonds_cut": {"Si–Si": 1, "Si–Br": 1}, "its_ligands": "It had 3 of its 4 ligands, and took 1 from other atoms.", "atoms_tried": 6, "largest_move_of_the_rest_Å": 2.04}], "from_the_starting_surface": [{"leaves_as": "Si(g)", "its_unpaired_electrons_in_r²SCAN+rVV10": 2, "energy_eV": {"r²SCAN+rVV10": 5.23, "RPBE": 4.85, "rev-vdW-DF2": 5.2, "HSE06": 5.11}, "methods_on_the_sign": "they agree", "bonds_cut": {"Si–Si": 4}, "atoms_tried": 5, "largest_move_of_the_rest_Å": 0.53}]}, "the_modified_layer": {"about": "All in r²SCAN+rVV10, as means over each group. For the surface's own atoms, two numbers are the values before and after the modification. Bonds are judged by distance. A back bond joins two of the starting surface's atoms, other than H and terminal groups, and counts as broken once it's 25% longer or another atom has gone into it. ICOHP (more negative for a stronger covalent bond, and not a bond energy) and the bond order ICOBI come from our DFT code's own, still provisional projection, and compare only between bonds of the same elements. Bader's charges are left out where their basins are in doubt. Löwdin's depend on the projection, and show only trends.", "added_atoms": [{"atoms": "24 Br, bonded to 1 Si", "height_over_those_Å": 1.09, "Bader_charge_e": -0.67, "Löwdin_charge_e": -0.14, "Br–Si": {"length_Å": 2.235, "range_Å": [2.21, 2.28], "ICOHP_eV": -6.11, "ICOBI": 0.88}}], "lowest_and_highest_added_atom_over_the_starting_top_Å": [-1.07, 5.3], "mean_distance_to_the_nearest_like_added_atom_Å": {"Br": 3.44}, "the_surface's_atoms": [{"atoms": "9 Si, bonded to 1 Br of the added atoms", "rise_Å": -0.26, "Bader_charge_e": [0.09, 0.51], "change_of_Löwdin_charge_e": 0.29, "back_bonds_an_atom": {"before": 3.7, "kept": 3.0, "broken": 0.7}, "kept_back_bonds": {"to": "Si", "length_Å": [2.38, 2.327], "ICOHP_eV": [-5.27, -5.55], "ICOBI": [0.915, 0.895]}}, {"atoms": "3 lifted Si, bonded to 2 Br of the added atoms", "rise_Å": 1.71, "Bader_charge_e": [0.13, 1.33], "change_of_Löwdin_charge_e": 0.3, "back_bonds_an_atom": {"before": 4.0, "kept": 2.0, "broken": 2.0}, "kept_back_bonds": {"to": "Si", "length_Å": [2.47, 2.438], "ICOHP_eV": [-4.28, -5.02], "ICOBI": [0.852, 0.797]}}, {"atoms": "3 lifted Si, bonded to 3 Br of the added atoms", "rise_Å": 5.11, "Bader_charge_e": [-0.13, 1.98], "change_of_Löwdin_charge_e": 0.62, "back_bonds_an_atom": {"before": 4.0, "kept": 1.0, "broken": 3.0}, "kept_back_bonds": {"to": "Si", "length_Å": [2.471, 2.421], "ICOHP_eV": [-4.28, -4.96], "ICOBI": [0.852, 0.772]}}], "broken_back_bonds_in_the_cell": 15}, "levels_eV": {"about": "The edges are the highest filled and lowest empty levels on the mesh, from the vacuum over the top face. The whole slab's are often states of its untreated back, so the upper half's take only levels with a third or more of their weight above about the starting slab's middle, and can jump by 1 eV or more as a level crosses that share. They are a thin slab's, which may be surface states, and aren't the bulk's ionisation energy or electron affinity.", "edges": {"r²SCAN+rVV10": {"before": {"whole_slab": [-5.07, -4.35], "upper_half": [-5.07, -4.35]}, "after": {"whole_slab": [-6.01, -4.95], "upper_half": [-6.01, -4.95]}}, "HSE06": {"before": {"whole_slab": [-5.21, -4.15], "upper_half": [-5.21, -4.15]}, "after": {"whole_slab": [-6.27, -4.84], "upper_half": [-6.27, -4.84]}}}, "rise_of_the_vacuum_level_over_the_held_atoms'_potential": {"r²SCAN+rVV10": 0.94, "RPBE": 0.89, "rev-vdW-DF2": 0.92, "HSE06": 1.09}}, "other_structures": {"others_that_r²SCAN+rVV10_relaxed_to_within_0.01_to_0.2_eV_a_cell": 1}, "structure": {"about": "Relaxed in r²SCAN+rVV10, in Cartesian Å, and without its 60 deepest atoms.", "cell": [[13.315, 0.0, 0.0], [-6.657, 11.531, 0.0], [0.0, 0.0, 29.0]], "added": ["Br 2.22 3.72 17.03", "Br 8.90 0.01 17.02", "Br 8.82 7.65 17.01", "Br 5.13 5.50 16.04", "Br -1.42 9.14 16.03", "Br 11.96 1.52 16.03", "Br 5.09 1.92 16.00", "Br 4.93 9.50 15.99", "Br -1.82 5.58 15.98", "Br 1.58 5.63 13.95", "Br 8.38 1.94 13.95", "Br -5.04 9.55 13.93", "Br 1.69 1.82 13.88", "Br 1.56 9.67 13.86", "Br 8.18 5.76 13.84", "Br 11.85 2.01 12.68", "Br -1.58 9.69 12.67", "Br 5.06 5.87 12.67", "Br 5.25 1.85 12.67", "Br 5.16 9.53 12.66", "Br -1.52 5.69 12.66", "Br 2.36 7.69 10.67", "Br 9.02 3.84 10.67", "Br 2.36 0.00 10.66"], "others": ["Si 3.89 3.73 15.56", "Si 3.90 11.41 15.55", "Si -2.83 7.50 15.55", "Si 2.73 3.77 13.44", "Si 9.39 0.01 13.43", "Si -3.98 7.64 13.43", "Si 2.58 3.83 10.99", "Si 9.24 0.01 10.98", "Si -4.09 7.68 10.98", "Si -1.11 9.67 10.49", "Si 5.54 5.83 10.48", "Si -1.09 1.99 10.47", "Si -1.10 5.71 10.46", "Si 5.56 9.56 10.46", "Si 5.57 1.87 10.46", "Si 4.57 3.85 9.74", "Si -2.09 7.69 9.74", "Si 11.23 0.01 9.73", "Si 1.00 10.33 9.73", "Si 7.65 6.49 9.72", "Si 1.00 5.04 9.72", "Si 7.65 8.88 9.72", "Si 1.00 2.64 9.71", "Si 7.66 1.20 9.71", "Si 4.42 0.01 9.69", "Si 11.07 3.84 9.69", "Si 4.41 7.69 9.68"]}, "second_code": {"method": "r²SCAN+rVV10 single points on the same structures, in our DFT code and in VASP (600 eV), in eV. Both use one k-point, so they compare the codes and aren't converged values.", "1/2 Br₂(g) → Br(surface)": {"our DFT code": -1.59, "VASP": -1.59}, "taking off SiBr₄(g)": {"our DFT code": 0.83, "VASP": 0.82}}, "run_times": ["r²SCAN+rVV10 relaxation of the starting surface in our DFT code, with other functionals' single points (87 atoms): 509 s on 16 vCPUs (AMD EPYC).", "r²SCAN+rVV10 relaxations of a gas in our DFT code, with other functionals' single points, 8 runs (1 to 5 atoms): 29 to 625 s each on 8 vCPUs (AMD EPYC, Intel Xeon).", "r²SCAN+rVV10 relaxations with the treatment undone, in our DFT code (87 atoms): 248 s on 16 vCPUs (AMD EPYC 9755).", "r²SCAN+rVV10 relaxations of the surfaces that products leave behind, in our DFT code, with other functionals' single points (86 atoms): 1,273 s on 16 vCPUs (AMD EPYC).", "HSE06 single points in our DFT code, from r²SCAN+rVV10's states, 2 runs (87 to 111 atoms): 68 to 142 s each on one H100.", "basin hopping on the learned potentials PET-MAD-XS and PET-MAD-S (1.6), 3 runs (111 atoms): 2,251 to 3,212 s each on 16 vCPUs (AMD EPYC).", "relaxations with a learned potential, and not DFT, 3 runs (111 atoms): 8 to 27 s each on one shared H100.", "r²SCAN+rVV10 relaxations of a coverage's candidates in our DFT code, with other functionals' single points (111 atoms): 2,562 s on 16 vCPUs (AMD EPYC).", "r²SCAN+rVV10 relaxations of the surfaces that products leave behind, in our DFT code, with other functionals' single points (106 atoms): 3,285 s on 32 vCPUs (AMD EPYC).", "a look for atoms to remove, on the learned potential PET-MAD-S (1.6): 109 s on 32 vCPUs (AMD EPYC 9755).", "single point with r²SCAN+rVV10 in our DFT code, 3 runs (87 to 111 atoms): 63 to 196 s each on 16 vCPUs (AMD EPYC, Intel Xeon 6975P-C, Intel Xeon Platinum 8259CL)."]}